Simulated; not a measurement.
{"material": "amorphous Ge₃₅Sb₂₅Te₄₀", "family": "selector and phase-change alloys", "design": {"base": "Ge", "second": "Sb", "second_percent": 25, "third": "Te", "third_percent": 40, "fourth": null, "fourth_percent": 0}, "nominal_atomic_percent": {"Ge": 35.0, "Sb": 25.0, "Te": 40.0}, "method": "A learned potential (a NEP) cooled 6 melts of about 100 atoms (starting temperature 1200 K) at 0.7 K/ps, under 0.3 GPa, and another, PET-MAD, annealed them. r²SCAN+rVV10 then relaxed each glass's atoms and volume at 0 K. The melts were cooled under a load, which was chosen to bring six trial glasses near their measured densities. So fast a quench leaves more disorder than a real glass has, and the composition may really crystallise or unmix. VASP then calculated the cells in r²SCAN+rVV10 at one k-point, without spin. A cell counts as relaxed if no force is over 0.15 eV/Å. A learned potential proposes how the ions follow a strain or a field, and directions in which it slides are pinned. That can leave one cell's modulus a fifth too high. The moduli are Voigt's averages, an upper bound. Neighbours are counted within 0.4 Å of the sum of their covalent radii but not across four-membered rings, and their means are over the atoms. The mean bond length averages each kind of bond's median. The formation energy is from the elements' crystals and molecules, whose runs had their own cutoff and k-meshes, with no correction. The electrons' responses are plain r²SCAN's. The spectrum is of independent electrons on a finer mesh, with the empty bands raised by HSE06's shift. Tauc's line is fitted where α is 100,000 to 400,000 per cm. The index is at 1550 nm, from that spectrum alone. The index leaves out the defects' absorption, below the Tauc gap or under 0.25 eV in r²SCAN. A nearly gapless cell's index can be a fifth from the others'.", "check_against_measurements": {"summary": "Against measurements on chalcogenide films and glasses, this method's mean error, and its root-mean-square error in a change, were: density 3% low and 4% (32 cases, and 1 with no value); Young's modulus 14% low and 20% (32 cases); index 7% high and 11% (18 cases); dielectric constant κ 4% high and 24% (8 cases, and 2 with no value); Tauc gap 22% low and 29% (27 cases). Over amorphous materials of all sorts, they were 1% high and 2% for 50 bond lengths, and 1% high and 13% for 53 coordination numbers. Between like materials the Tauc gap did no better than predicting no change. There were too few cases to judge dielectric constant κ. No formation energy or thermal conductivity was compared.", "properties": {"density": {"bar": "met", "least_change_taken_as_resolved": "10%"}, "Young's modulus": {"bar": "missed, with an error in a change of 20%, against a bar of 13% and 44% for predicting no change", "least_change_taken_as_resolved": "22%"}, "refractive index": {"bar": "missed, with an error in a change of 11%, against a bar of 3.5% and 22% for predicting no change", "least_change_taken_as_resolved": "13%"}, "mean bond length": {"bar": "missed, with an error in a change of 2.7% among films, against a bar of 2% and 22% for predicting no change", "least_change_taken_as_resolved": "4%"}, "mean coordination number": {"bar": "missed, with an error in a change of 13% (15% among films), against a bar of 10% and 69% for predicting no change", "least_change_taken_as_resolved": "17%"}}, "failed": {"Tauc gap, between like materials": "an error in a change of 29%, against a bar of 9% and 24% for predicting no change"}}, "remarks": ["Tauc's line is fitted to the cells' mean r²SCAN spectrum of independent electrons, raised by that much, where α is 100,000 to 400,000 cm⁻¹."], "density_g_per_cm3": {"mean": 5.69, "standard_error": 0.015, "cells": 6}, "youngs_modulus_gpa": {"mean": 31.744, "standard_error": 0.505, "cells": 6}, "refractive_index": {"mean": 5.078, "standard_error": 0.083, "cells": 4}, "tauc_gap_ev": {"mean": 0.263, "standard_error": 0.078, "cells": 4}, "mean_coordination": {"mean": 3.047, "standard_error": 0.032, "cells": 6}, "mean_bond_length_angstrom": {"mean": 2.73, "standard_error": 0.005, "cells": 6}, "formation_energy_ev_per_atom": {"mean": 0.076, "standard_error": 0.005, "cells": 6}, "reuss_lower_bound_on_youngs_modulus_gpa": 28.693, "neighbours": {"Ge": {"Ge": {"number": 1.229, "median_distance_angstrom": 2.501}, "Sb": {"number": 0.71, "median_distance_angstrom": 2.708}, "Te": {"number": 1.81, "median_distance_angstrom": 2.69}}, "Sb": {"Ge": {"number": 0.993, "median_distance_angstrom": 2.708}, "Sb": {"number": 1.053, "median_distance_angstrom": 2.928}, "Te": {"number": 1.153, "median_distance_angstrom": 2.914}}, "Te": {"Ge": {"number": 1.583, "median_distance_angstrom": 2.69}, "Sb": {"number": 0.721, "median_distance_angstrom": 2.914}, "Te": {"number": 0.033, "median_distance_angstrom": 2.888}}}, "spectrum": {"note": "Near and below the gap it includes the defect states that so fast a quench leaves.", "photon_energy_ev": [0.3, 0.8, 1.3, 1.8, 2.3, 2.8, 3.3], "epsilon_2": [10.639, 12.9, 16.338, 18.73, 20.358, 19.91, 18.101]}, "notes_on_the_results": {"remarks": ["Cell 1 gave no response to a field. Its gap in r²SCAN is under 0.25 eV, which is too narrow for a finite field.", "Cell 2 gave no response to a field. Its gap in r²SCAN is under 0.25 eV, which is too narrow for a finite field.", "Cell 3 gave no response to a field. Its gap in r²SCAN is under 0.25 eV, which is too narrow for a finite field.", "Cell 4 gave no response to a field. The electrons didn't reach self-consistency.", "HSE06's highest filled and lowest empty levels at Γ, which may be a defect's, lie 0.53, 0.38, 0.51, 0.65 eV apart in the cells. It puts the six levels on each side of the gap 0.23 eV further apart, on average, than r²SCAN does.", "The cells' own indices are 5.055, 5.019, 5.317, 4.928, and those cells' mean density is 5.678 g/cm³.", "These cells' mean spectrum absorbs at the index's wavelength (α is about 100,000 cm⁻¹), so that figure is the real part."]}, "run_times": ["melt and quench on a learned NEP in LAMMPS, and an anneal on PET-MAD-S 1.6, 6 runs (97 to 103 atoms): 795 to 1,189 s each on 4 vCPUs (AMD EPYC).", "r²SCAN+rVV10 relaxation in VASP, 6 runs (97 to 103 atoms): 461 to 2,907 s each on 16 vCPUs (AMD EPYC, Intel Xeon).", "a step, with no result, 4 runs: 44 to 7,585 s each on 16 vCPUs (AMD EPYC, Intel Xeon).", "r²SCAN+rVV10 elastic constants in VASP, 6 runs (97 to 103 atoms): 867 to 1,604 s each on 16 vCPUs (AMD EPYC).", "HSE06 levels in VASP, 4 runs (97 to 103 atoms): 206 to 276 s each on 16 vCPUs (AMD EPYC, Intel Xeon).", "r²SCAN optical spectrum in VASP, 4 runs (97 to 103 atoms): 366 to 655 s each on 16 vCPUs (AMD EPYC)."]}